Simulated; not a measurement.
{"formula": "Sr2SnSe5", "space_group": "P2_12_12", "property": "the gap and the moments in a hybrid functional", "method": {"name": "a hybrid functional, starting from the crystal as relaxed in r²SCAN+rVV10", "program": "dft", "settings": {"hybrid": "B3LYP"}, "run_in": "B3LYP", "as_run": ["The DFT code calculated the crystal as relaxed in r²SCAN+rVV10, with no atom moved, in B3LYP, which has 20% exact exchange at every range, with parameters fitted to molecules."], "in_general": "Bands and any moments are made self-consistent in the hybrid from the ground state's magnetic order, with atoms held and without spin–orbit coupling. The less a crystal screens, the more exact exchange it needs. In our tests against 125 nonmagnetic solids' measured gaps, HSE06 was mostly nearer where PBE0 gave under 5 eV, which averaged 0.5 too wide. PBE0 was nearer above. Beyond 6.5 eV both fell short. The DFT code gives the levels and the moments, and our own scripts find the band edges among them."}, "notes": ["The DFT code calculated the crystal as relaxed in r²SCAN+rVV10, with no atom moved, in B3LYP, which has 20% exact exchange at every range, with parameters fitted to molecules."], "values": {"band_gap_by_B3LYP_in_eV": 2.1}, "structure": {"cell": {"a": 12.113, "b": 16.569, "c": 8.609}, "sites": [["Sr", "4c", 0.1154, 0.1786, 0.2555], ["Sr", "4c", 0.1185, 0.1793, 0.758], ["Sr", "4c", 0.2461, 0.4305, 0.2426], ["Sr", "4c", 0.2484, 0.4292, 0.74], ["Sn", "4c", 0.0529, 0.6051, 0.5068], ["Sn", "4c", 0.09, 0.672, 0.9859], ["Se", "2a", 0, 0, 0.3462], ["Se", "2a", 0, 0, 0.8393], ["Se", "2b", 0, 0.5, 0.2789], ["Se", "2b", 0, 0.5, 0.727], ["Se", "4c", 0.0574, 0.8904, 0.5117], ["Se", "4c", 0.061, 0.8917, 0.0104], ["Se", "4c", 0.1208, 0.3255, 0.9954], ["Se", "4c", 0.1314, 0.3186, 0.4949], ["Se", "4c", 0.1267, 0.736, 0.7183], ["Se", "4c", 0.1317, 0.7488, 0.2328], ["Se", "4c", 0.2418, 0.0726, 0.5133], ["Se", "4c", 0.2462, 0.5697, 0.9875]], "relaxed_in": "r²SCAN+rVV10", "starting_structure": "a measured one from the Crystallography Open Database"}, "notes_on_the_results": {"notes": ["Band gap (B3LYP): 2.10 eV, indirect, from the zone-boundary point k = (0, 0.5, 0) to Γ. At their nearest, the two edges' k-points lie 0.19 Å⁻¹ apart. The least direct gap is 2.15 eV, at Γ. r²SCAN+rVV10's own gap is 1.29 eV, from the zone-boundary point k = (0, 0, 0.5) to Γ, and its least direct gap is 1.36 eV. Here k is in the reciprocal axes of the conventional cell."]}, "run_times": {"this_calculation": ["B3LYP single point with band energies (64 atoms, 4 k-points, bands at 2 k-points): 2.6 min on 32 vCPUs (AMD EPYC)."]}}